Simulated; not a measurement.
{"formula": "Rb3OF", "space_group": "C2/c", "property": "Bader charges", "method": {"name": "r²SCAN+rVV10, with Bader's analysis of the density", "program": "our DFT code", "known_error": "In our tests on over 100 crystals, our DFT code's and VASP's mean charges of an element differed by 0.01 e in the median, and by about 0.3 e at most, in perchlorates, where our DFT code's match a calculation with all the electrons."}, "notes": ["Sites are numbered by element in the order of the structure's list, and are given only where an element's atoms differ by 0.05 e or more.", "A Bader charge is not an oxidation state: in a salt it's usually smaller, and in an alloy it also counts how the atoms share the space.", "Our own script averages the atoms' charges, and gives any maximum of the density on a bond between two like atoms of a non-metal or metalloid to those atoms."], "caution": "The crystal's structure or ground state is in some doubt; see the notes after the results.", "structure": {"cell": {"a": 13.136, "b": 12.153, "c": 7.19, "beta": 97.46}, "sites": [["Rb", "8f", 0.1232, 0.0666, 0.1286], ["Rb", "8f", 0.1258, 0.2331, 0.5761], ["Rb", "8f", 0.1415, 0.4227, 0.1947], ["O", "8f", 0.2428, 0.4202, 0.5358], ["F", "4e", 0, 0.2522, 0.25], ["F", "4e", 0, 0.9049, 0.25]], "relaxed_in": "r²SCAN+rVV10", "starting_structure": "a calculated one from the Alexandria database"}, "values": {"mean_charges_e": {"Rb": 0.79, "O": -1.47, "F": -0.89}, "charges_of_unlike_sites_e": {"Rb1": 0.82, "Rb2": 0.79, "Rb3": 0.76}, "mean_basin_volumes_Å3": {"Rb": 29.5, "O": 22.5, "F": 18.8}}, "ground_state": {"method": "r²SCAN+rVV10", "program": "our DFT code", "energy_above_hull_meV_per_atom": 74, "magnetic_order": "none"}, "notes_on_the_results": {"notes": ["The basins leave out 9% of the cell, where the density is under 0.001 electrons per bohr³.", "The remaining notes are on the crystal's structure and ground state.", "At its size, the gap in r²SCAN+rVV10 is typically 20 to 40% too narrow, by our tests, and can be under half the real one."]}, "run_times": {"this_property": ["Our DFT code, r²SCAN+rVV10 single point with Bader charges (20 atoms, 75 k-points): 25 s on 16 vCPUs (Intel Xeon)."]}}